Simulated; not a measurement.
{"formula": "Ba3PrRhO6", "space_group": "R-3c", "property": "refractive index and optical absorption", "method": {"name": "r²SCAN by independent particles, moved to HSE06's gap, without excitons, local fields, phonons or spin–orbit coupling", "program": "our DFT code", "known_error": "We have no test with 4f electrons held in the core, and in our tests on 54 other crystals with direct gaps over 1.2 eV, it missed the refractive index measured below the gap by 3% on average."}, "notes": ["The 4f electrons of Pr are held in the core, so every transition from or to them is missing, and the real crystal can absorb light below these onsets.", "If this gap lies between the filled and the empty d levels of Rh, excitations within that shell can absorb light far below it.", "The onsets share the error of HSE06's gap. In our tests on 13 compounds of Ru, Rh or Os without moments, to which it gave under 2.3 eV, HSE06's gap was always wider than the measured one, by 0.35 eV on average.", "Coordinates of k are in the reciprocal axes of the conventional cell.", "The remaining notes are on the crystal's structure and ground state.", "Pr is calculated as trivalent, with its 4f electrons held in the core, so their moment and levels are left out. Its PAW file is pslibrary's, regenerated with an added f projector that was set by agreement with VASP.", "Pr's filled 4f level can really lie above the anions' bands, and narrow the gap greatly.", "The gap in r²SCAN is usually too narrow, unless a real 4f level lies inside it."], "values": {"refractive_index_at_long_wavelengths": 2.12, "electronic_permittivity": 4.48, "refractive_index_at_589_nm": 2.18, "refractive_index_at_589_nm_by_polarisation": {"across c": 2.14, "along c": 2.27}, "birefringence_at_long_wavelengths": 0.113, "birefringence_at_589_nm": 0.13, "abbe_number": 24, "onset_of_direct_absorption_at_1_per_μm_eV": 3.64, "onset_above_band_gap_eV": 0.09, "onset_of_direct_absorption_at_10_per_μm_eV": 3.87, "direct_absorption_at_589_nm_per_μm": 0, "efficiency_of_an_ideal_solar_cell_0.5_μm_thick_by_direct_absorption_percent": 0.7}, "structure": {"cell": {"a": 10.354, "c": 11.863}, "sites": [["Ba", "18e", 0.3684, 0, 0.25], ["Pr", "6a", 0, 0, 0.25], ["Rh", "6b", 0, 0, 0], ["O", "36f", 0.0192, 0.1728, 0.3923]], "relaxed_in": "r²SCAN", "starting_structure": "a guess, made by putting other elements into another crystal's structure, and relaxing or resizing it with learned potentials"}, "ground_state": {"method": "r²SCAN", "program": "our DFT code", "energy_above_hull_meV_per_atom": 0, "magnetic_order_without_4f_moments": "none"}, "notes_on_the_results": {"notes": ["Every transition is moved up by 1.32 eV, which makes the least direct gap 3.64 eV, as in HSE06. The band gap in HSE06 is 3.55 eV, and without phonons nothing is absorbed between the two.", "The transition across r²SCAN's least direct gap, at a point near k = (0.34, 0.34, 0), is weak: its Kane energy 2|p|²/m is 0.02 eV, as a mean over polarisations (0.03 across c and 0.00 along c). The first transition at that point whose mean Kane energy is 1 eV or more lies 2.00 eV higher.", "The polarisations' onsets lie close together: their spread, from where one reaches 1 per μm to where all do, is 0.01 eV.", "Up to 11 eV, the mean ε₂, smoothed by 0.1 eV, has peaks of 1.1 at 4.0 eV, 5.7 at 5.7 eV, 6.9 at 6.7 eV and 5.5 at 9.7 eV."]}, "run_times": {"this_property": ["Our DFT code, HSE06 single point with band energies (22 atoms, 32 k-points, bands at 3 k-points): 3.0 min on 16 vCPUs (Intel Xeon).", "Our DFT code, r²SCAN single point with independent-particle optics (22 atoms, 54 k-points, 219 bands, k·p interpolation between the k-points): 1.7 min on 4 vCPUs (Intel Xeon).", "Our DFT code, r²SCAN single point with independent-particle optics (22 atoms, 54 k-points, 1 k-point for the optics, 84 empty bands): 34 s on 4 vCPUs (Intel Xeon).", "Together these used 58 vCPU-minutes."]}}